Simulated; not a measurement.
{"formula": "Mn3O4", "space_group": "Pbcm", "property": "refractive index and optical absorption", "method": {"name": "r²SCAN+U by independent particles, moved to HSE06's gap, without excitons, local fields, phonons or spin–orbit coupling", "program": "dft", "known_error": "We have no test on magnets, and in our tests on 54 other crystals with direct gaps over 1.2 eV, it missed the refractive index measured below the gap by 3% on average."}, "notes": ["In a magnet one shift for all transitions is crude, and those within an ion's own shell, which colour many such crystals, are missing.", "The onsets share the error of HSE06's gap. In our tests on 44 magnetic insulators of 3d metals, HSE06 missed the measured gap, mostly an edge of absorption, by 0.7 eV on average, and was usually too wide.", "The remaining notes are on the crystal's structure and ground state.", "The measured crystal that matches it was made under high pressure, and may be only metastable at normal pressure.", "A real form can lie above another if it is made at high pressure or temperature. DFT can also misrank two forms, as r²SCAN puts rutile above anatase, and hcp Co above bcc.", "In our tests on oxides of divalent Mn or Ni, the gap in r²SCAN with a U was mostly too narrow, by up to 1.8 eV.", "r²SCAN+U can choose the wrong magnetic order, or give one to a crystal that really has none."], "values": {"refractive_index_at_long_wavelengths": 2.42, "electronic_permittivity": 5.83, "refractive_index_at_589_nm": 2.65, "refractive_index_at_589_nm_by_polarisation": {"along a": 2.68, "along b": 2.74, "along c": 2.52}, "birefringence_at_long_wavelengths": 0.106, "birefringence_at_589_nm": 0.217, "abbe_number": null, "onset_of_direct_absorption_at_1_per_μm_eV": 2.58, "onset_above_band_gap_eV": 0.05, "onset_of_direct_absorption_at_10_per_μm_eV": 2.75, "direct_absorption_at_589_nm_per_μm": 0, "efficiency_of_an_ideal_solar_cell_0.5_μm_thick_by_direct_absorption_percent": 10.7}, "measured": ["Measured on Mn3O4 (I41/amd): refractive index 2.46.", "Measured on Mn3O4 (hausmannite, I41/amd): refractive index 2.46 (at 671 nm, in the basal plane).", "Measured on Mn3O4 (hausmannite, I41/amd): refractive index 2.15 (at 671 nm, along c, natural, Batesville sample).", "Measured on Mn3O4 (tetragonal, I41/amd): refractive index 2.46 (293 K).", "Measured on Mn3O4 (hausmannite): refractive index 2.15 (along c, lithium light).", "Measured on Mn3O4 (hausmannite, I41/amd): size of the birefringence 0.31 (at 589 nm, uniaxial negative).", "Measured on Mn3O4 (hausmannite, I41/amd): size of the birefringence 0.31 (at 589 nm)."], "structure": {"cell": {"a": 3.026, "b": 9.818, "c": 9.613}, "sites": [["Mn", "4d", 0.1918, 0.1437, 0.25], ["Mn", "8e", 0.2952, 0.6156, 0.5694], ["O", "4c", 0.125, 0.25, 0], ["O", "4d", 0.3049, 0.7989, 0.25], ["O", "8e", 0.2966, 0.5297, 0.1117]], "relaxed_in": "r²SCAN+U (U = 1.7 eV on Mn)", "starting_structure": "a measured one from the Crystallography Open Database"}, "ground_state": {"method": "r²SCAN+U", "program": "dft", "energy_above_hull_meV_per_atom": 42, "magnetic_order": "antiferromagnetic"}, "notes_on_the_results": {"notes": ["Every transition is moved up by 1.26 eV, which makes the least direct gap 2.56 eV, as in HSE06. The band gap in HSE06 is 2.53 eV, and without phonons nothing is absorbed between the two.", "The transition across r²SCAN+U's least direct gap is weak: its Kane energy 2|p|²/m is 0.10 eV, as a mean over polarisations (0.00 along a, 0.16 along b and 0.14 along c). That is summed over the 2 transitions within about 0.03 eV of the lowest. The first transition at that point whose mean Kane energy is 1 eV or more lies 1.41 eV higher.", "The polarisations' onsets lie close together: their spread, from where one reaches 1 per μm to where all do, is 0.04 eV.", "Up to 10 eV, the mean ε₂, smoothed, has peaks of 4.6 at 3.0 eV, 4.4 at 3.5 eV, 4.9 at 5.0 eV and 4.9 at 7.8 eV.", "The mean index rises by 0.3875 from 656 to 486 nm, for an Abbe number of 4.3, which doesn't count, since the crystal absorbs at or near those wavelengths.", "Sunlight (AM1.5G) offers 5.9 mA/cm² above the band gap of 2.53 eV, of which a film 500 nm thick on a mirror, with no reflection at its front, absorbs 5.2. With only the radiative loss of a perfect absorber with that gap, a film's efficiency would be 10.7%.", "The remaining notes are on the crystal's structure and ground state.", "The crystal lies 42 meV per atom above another structure of this formula, a measured one (COD 9001963) in space group I4_1/amd."]}, "run_times": {"this_property": ["HSE06 single point with band energies (56 atoms, 16 k-points, bands at 1 k-point, spin-polarised): 2.2 min on 32 vCPUs (AMD EPYC).", "r²SCAN+U single point with independent-particle optics, 2 runs (56 atoms, 72 k-points, spin-polarised): 2.6 min (1 k-point for the optics, 188 empty bands) and 82 min (257 empty bands) on 16 vCPUs (AMD EPYC).", "Together these used 24 vCPU-hours."]}}